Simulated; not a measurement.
{"formula": "Ca3PbBr6Cl2", "space_group": "C2/m", "property": "Bader charges", "method": {"name": "r²SCAN+rVV10, with Bader's analysis of the density", "program": "our DFT code", "known_error": "In our tests on over 100 crystals, our DFT code's and VASP's mean charges of an element differed by 0.01 e in the median, and by about 0.3 e at most, in perchlorates, where our DFT code's match a calculation with all the electrons."}, "notes": ["A Bader charge is not an oxidation state: in a salt it's usually smaller, and in an alloy it also counts how the atoms share the space.", "Our own script averages the atoms' charges, and gives any maximum of the density on a bond between two like atoms of a non-metal or metalloid to those atoms.", "The values leave out spin–orbit coupling.", "The remaining notes are on the crystal's structure and ground state.", "Without spin–orbit coupling, the gap in r²SCAN+rVV10 of a halide of Tl or Pb is typically about 10% too narrow.", "With spin–orbit coupling a gap in r²SCAN+rVV10 is usually too narrow, so it needn't be nearer the real one than the gap without."], "values": {"mean_charges_e": {"Ca": 1.59, "Pb": 1.19, "Br": -0.72, "Cl": -0.82}, "mean_basin_volumes_Å3": {"Ca": 13.8, "Pb": 24.5, "Br": 40.0, "Cl": 35.6}}, "structure": {"cell": {"a": 14.405, "b": 8.402, "c": 6.266, "beta": 94.19}, "sites": [["Ca", "2a", 0, 0, 0], ["Ca", "4f", 0.25, 0.25, 0.5], ["Pb", "2d", 0, 0.5, 0.5], ["Br", "4i", 0.3337, 0, 0.7578], ["Br", "8j", 0.0946, 0.2426, 0.7676], ["Cl", "4i", 0.1638, 0, 0.2704]], "relaxed_in": "r²SCAN+rVV10", "starting_structure": "a calculated one from the Alexandria database"}, "ground_state": {"method": "r²SCAN+rVV10", "program": "our DFT code", "energy_above_hull_meV_per_atom": 36, "magnetic_order": "none"}, "run_times": {"this_property": ["Our DFT code, r²SCAN+rVV10 single point with Bader charges (12 atoms, 120 k-points): 10 s on 16 vCPUs (Intel Xeon)."]}}